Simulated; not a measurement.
{"formula": "C10H10Cl2N2O2", "space_group": "P2_1", "property": "band gap", "method": {"name": "HSE06, without phonons or spin–orbit coupling, but for the values that name the coupling", "program": "dft", "known_error": ""}, "notes": ["HSE06's band edges were sought on its k-mesh, at points where the ground state's bands lie at or near their edges, and where its own levels pointed to a narrower gap. So a place that symmetry doesn't fix is usually taken from those bands, and is only rough.", "Coordinates of k are in the reciprocal axes of the conventional cell."], "values": {"band_gap_eV": 3.13, "gap_type": "direct", "valence_top_at": "near k = (0.5, 0.29, −0.25)", "conduction_bottom_at": "near k = (0.5, 0.29, −0.25)", "least_direct_gap_eV": 3.13, "band_gap_with_spin_orbit_eV": 3.13}, "structure": {"cell": {"a": 4.441, "b": 9.26, "c": 13.35, "beta": 91.49}, "sites": [["C", "2a", 0.0031, 0, 0.2229], ["C", "2a", 0.0278, 0.0266, 0.7811], ["C", "2a", 0.0257, 0.0194, 0.3347], ["C", "2a", 0.0574, 0.0796, 0.684], ["C", "2a", 0.103, 0.5156, 0.3945], ["C", "2a", 0.1672, 0.4122, 0.2004], ["C", "2a", 0.2207, 0.8509, 0.1014], ["C", "2a", 0.2921, 0.3996, 0.3759], ["C", "2a", 0.3284, 0.3488, 0.2791], ["C", "2a", 0.4424, 0.7372, 0.0824], ["H", "2a", 0.0389, 0.4206, 0.6269], ["H", "2a", 0.057, 0.0984, 0.1819], ["H", "2a", 0.077, 0.5546, 0.4702], ["H", "2a", 0.1249, 0.6062, 0.643], ["H", "2a", 0.1755, 0.0361, 0.9308], ["H", "2a", 0.2102, 0.168, 0.6702], ["H", "2a", 0.1902, 0.373, 0.1245], ["H", "2a", 0.2198, 0.4628, 0.8018], ["H", "2a", 0.2541, 0.0482, 0.3594], ["H", "2a", 0.482, 0.2606, 0.2651], ["O", "2a", 0.0544, 0.9024, 0.0367], ["O", "2a", 0.2209, 0.8897, 0.1974], ["N", "2a", 0.1916, 0.0846, 0.8621], ["N", "2a", 0.3871, 0.1874, 0.8469], ["Cl", "2a", 0.4444, 0.6723, 0.9601], ["Cl", "2a", 0.4824, 0.3152, 0.4754]], "relaxed_in": "r²SCAN+rVV10", "starting_structure": "a measured one from the Crystallography Open Database"}, "ground_state": {"method": "r²SCAN+rVV10", "program": "dft", "energy_above_hull_meV_per_atom": 334, "band_gap_eV": 2.4, "magnetic_order": "none"}, "notes_on_the_results": {"notes": ["The valence bands are as high at the zone-boundary point k = (0.5, 0.5, 0), to within 0.01 eV.", "The conduction bands are as low at a point near k = (0.5, 0.25, 0), to within 0.01 eV.", "Spin–orbit coupling doesn't change the gap in r²SCAN on this structure, and so is taken not to change HSE06's."]}, "run_times": {"this_property": ["HSE06 single point with band energies (52 atoms, 20 k-points, bands at 8 k-points): 1.7 min on 32 vCPUs (Intel Xeon).", "r²SCAN single point, 2 runs (52 atoms): 9 s (20 k-points) and 36 s (72 k-points) on 16 vCPUs.", "r²SCAN single point with band energies, 2 runs (52 atoms, 20 k-points): 25 s (bands at 36 k-points) and 31 s (bands at 54 k-points) on 16 vCPUs.", "r²SCAN+SOC single point with band energies (52 atoms, 20 k-points, with a search for the band edges over many further k-points): 4.0 min on 16 vCPUs (Intel Xeon).", "Together these used 2.4 vCPU-hours.", "Of these, the runs added for a study of the band edges with spin–orbit coupling (methods run: r²SCAN, r²SCAN+SOC) used 91 vCPU-minutes.", "A calculation may also rest on runs that weren't added for it."]}}